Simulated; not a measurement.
{"formula": "Ba5AcS6", "space_group": "C2/m", "property": "electric field gradients and quadrupole couplings", "method": {"name": "r²SCAN+rVV10", "program": "dft", "known_error": "In our tests on 74 crystals, 83 quadrupole couplings of various elements lay typically 10% from the measured ones, and within 25% four times in five, though small ones can be far off."}, "notes": ["The gradients are for atoms at rest. Vzz is the tensor's principal value of largest size. A coupling is the size of eQVzz/h, for the isotope's tabulated quadrupole moment Q (Stone, IAEA, INDC(NDS)-0833, 2021). A site's number counts its element's sites in the structure's order.", "We haven't compared a gradient at Ac with measurement, so the known error doesn't cover it.", "The values leave out spin–orbit coupling."], "caution": "Some of these results are doubtful; see the notes after them.", "values": {"sites": {"Ba1": {"Vzz_1e21_V_per_m2": 4.82, "asymmetry": 0.93, "isotope": "137Ba", "quadrupole_coupling_size_MHz": 27.5, "highest_NQR_line_MHz": 15.6}, "Ba2": {"Vzz_1e21_V_per_m2": -2.78, "asymmetry": 0.32, "isotope": "137Ba", "quadrupole_coupling_size_MHz": 15.9, "highest_NQR_line_MHz": 8.07}, "Ba3": {"Vzz_1e21_V_per_m2": 1.99, "asymmetry": 0.14, "isotope": "137Ba", "quadrupole_coupling_size_MHz": 11.3, "highest_NQR_line_MHz": 5.69}, "Ac": {"Vzz_1e21_V_per_m2": -0.87, "asymmetry": 0.79}, "S1": {"Vzz_1e21_V_per_m2": 0.66, "asymmetry": 0.65, "Vzz_axis": "along its bonds to Ac and Ba", "isotope": "33S", "quadrupole_coupling_size_MHz": 1.11, "highest_NQR_line_MHz": 0.595}, "S2": {"Vzz_1e21_V_per_m2": 0.66, "asymmetry": 0.37, "Vzz_axis": "along its bonds to Ac and Ba", "isotope": "33S", "quadrupole_coupling_size_MHz": 1.11, "highest_NQR_line_MHz": 0.567}}}, "structure": {"cell": {"a": 7.748, "b": 13.413, "c": 7.74, "beta": 109.48}, "sites": [["Ba", "2a", 0, 0, 0], ["Ba", "4g", 0, 0.3307, 0], ["Ba", "4h", 0, 0.1661, 0.5], ["Ac", "2d", 0, 0.5, 0.5], ["S", "4i", 0.2613, 0, 0.7439], ["S", "8j", 0.2409, 0.3397, 0.7419]], "relaxed_in": "r²SCAN+rVV10", "starting_structure": "a calculated one from the Alexandria database"}, "ground_state": {"method": "r²SCAN+rVV10", "program": "dft", "energy_above_hull_meV_per_atom": 0, "magnetic_order": "none"}, "notes_on_the_results": {"notes": ["By Löwdin's projections, S1's p orbital along the axis of Vzz holds 1.58 electrons, and the two across it 1.59 each on average; S2's p orbital along the axis of Vzz holds 1.58 electrons, and the two across it 1.60 each on average. These counts move charge from anions to cations, so they compare only between sites with like neighbours, and to about 0.03 electron. In our tests an imbalance of under 0.2 electron followed the gradient poorly.", "At Ba1, Ba2, Ba3 and Ac, a coarser mesh of k-points may change the gradient by up to a quarter, or by 0.04 × 10²¹ V/m² where it is small.", "Where the asymmetry is near 1, Vzz's sign and axis say little.", "The remaining notes are on the crystal's structure and ground state.", "The ground state's Fermi level lies about 0.6 eV above a gap of about 2.5 eV, with 1 electron between them for every 12 atoms."]}, "run_times": {"this_property": ["r²SCAN+rVV10 single point with electric field gradients, 2 runs (12 atoms): 26 s (294 k-points) and 36 s (525 k-points) on 16 vCPUs (Intel Xeon).", "r²SCAN+rVV10 single point (12 atoms, 294 k-points): 14 s on 16 vCPUs (AMD EPYC).", "Together these used 20 vCPU-minutes."]}}